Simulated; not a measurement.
{"formula": "BaSi(AsO4)2", "space_group": "C2/m", "property": "effective masses", "method": {"name": "r²SCAN without spin–orbit coupling or phonons, as the bare bands' conductivity masses, averaged over each edge's carriers at 300 K", "program": "The DFT code and BoltzTraP2 26.3.1", "known_error": "In our tests against HSE06 with spin–orbit coupling, r²SCAN's mean masses were 8% off for the electrons of 12 semiconductors and 13% off for the holes of nine, which were mostly too light."}, "notes": ["A carrier's mass is the harmonic mean over directions.", "The distance to the next band is the least at one k-point, among the states within 0.1 eV of the edge.", "Coordinates of k are in the reciprocal axes of the conventional cell.", "The remaining notes are on the crystal's structure and ground state.", "The gap in r²SCAN is typically 20 to 30% too narrow, by our tests."], "structure": {"cell": {"a": 8.02, "b": 5.197, "c": 7.739, "beta": 94.76}, "sites": [["Ba", "2a", 0, 0, 0], ["Si", "2c", 0, 0, 0.5], ["As", "4i", 0.3687, 0, 0.6878], ["O", "4i", 0.2176, 0, 0.5252], ["O", "4i", 0.3178, 0, 0.8915], ["O", "8j", -0.0062, 0.2377, 0.668]], "relaxed_in": "r²SCAN", "starting_structure": "a calculated one from the Open Quantum Materials Database"}, "values": {"electron_mass_mₑ": 0.49, "electron_masses_by_direction_mₑ": {"along b": 0.42, "at 9° from the normal to the bc plane": 0.52, "at 9° from c": 0.56}, "electron_density_of_states_mass_mₑ": 0.49, "effective_density_of_conduction_states_at_300_K_per_cm3": 8.5e+18, "conduction_bottom_at": "Γ", "distance_to_the_next_conduction_band_eV": 1.5, "hole_mass_mₑ": 2.4, "hole_masses_by_direction_mₑ": {"along b": 1.1, "at 9° from [10−1]": 3.6, "at 7° from [101]": 24}, "hole_density_of_states_mass_mₑ": 6.1, "effective_density_of_valence_states_at_300_K_per_cm3": 3.8e+20, "valence_top_at": "zone-boundary point k = (1, 0, 0)", "distance_to_the_next_valence_band_eV": 0.07}, "ground_state": {"method": "r²SCAN", "program": "dft", "energy_above_hull_meV_per_atom": 42, "magnetic_order": "none"}, "run_times": {"this_property": ["r²SCAN single point with band energies, 5 runs (12 atoms, 64 k-points): from 9 s (bands at 105 k-points) to 16 s (bands at 261 k-points) on 16 vCPUs (AMD EPYC), summing to 56 s.", "r²SCAN single point with band energies (12 atoms, 64 k-points, bands at 1 k-point): 7 s on 4 vCPUs (AMD EPYC).", "BoltzTraP2, band interpolation and Boltzmann transport (12 atoms, 3 bands, 621 irreducible k-points): 7 s on 4 vCPUs (Intel Xeon).", "Together these used 16 vCPU-minutes."]}}